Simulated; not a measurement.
{"formula": "CoSnF6", "space_group": "R-3", "property": "infrared spectrum", "method": {"name": "PBEsol+U (U = 3.32 eV on Co), from the harmonic vibrations at Γ and the Born charges", "program": "dft", "known_error": "In our tests of r²SCAN on 200 measured infrared and Raman lines of 41 crystals, half of the frequencies were within 1.6% and nine in ten within 7%, soft ones worst, but no intensity was compared with a measurement; none of those tests was in PBEsol+U."}, "notes": ["By symmetry, the optical modes are 3Ag + 3Eg, seen in Raman spectra alone; and 4Au + 4Eu, seen in infrared spectra alone.", "The lines are at their harmonic, transverse frequencies. Stability away from Γ wasn't calculated. Only some are described one by one, mostly the strongest. Intensities are areas, averaged over directions and for a mole of the formula as it's written. A relative one has the largest as 100, and is null where symmetry forbids the line. Brackets give the direction of the field that is absorbed. Only the main shares of the kinetic energy are given. A line with no motion named may still stretch bonds.", "The values leave out spin–orbit coupling.", "The remaining notes are on the crystal's structure and ground state.", "In our tests on five chlorides and bromides, the gap in r²SCAN with a U was up to 1.5 eV too narrow. We have tested no fluoride, whose gap may be several eV too narrow.", "r²SCAN+U can choose the wrong magnetic order, or give one to a crystal that really has none."], "values": {"infrared_active_lines": 8, "strongest_line_cm-1": 537, "its_intensity_km_per_mol": 754, "total_intensity_km_per_mol": 1898, "highest_polar_longitudinal_frequency_cm-1": 612, "lines": [{"frequency_cm-1": 111, "symmetry": "Eg", "relative_intensity": null, "raman_active": true, "kinetic_energy": "F 100%"}, {"frequency_cm-1": 141, "symmetry": "Eu (⊥ c)", "relative_intensity": 6, "raman_active": false, "kinetic_energy": "F 96%"}, {"frequency_cm-1": 163, "symmetry": "Au (∥ c)", "relative_intensity": 16, "raman_active": false, "kinetic_energy": "F 60%, Co 40%"}, {"frequency_cm-1": 189, "symmetry": "Eu (⊥ c)", "relative_intensity": 21, "raman_active": false, "kinetic_energy": "F 38%, Co 37%, Sn 26%"}, {"frequency_cm-1": 192, "symmetry": "Au (∥ c)", "relative_intensity": 12, "raman_active": false, "kinetic_energy": "F 73%, Sn 25%"}, {"frequency_cm-1": 295, "symmetry": "Au (∥ c)", "relative_intensity": 3, "raman_active": false, "kinetic_energy": "F 43%, Co 38%, Sn 19%", "motion": "stretches Co–F"}, {"frequency_cm-1": 307, "symmetry": "Eu (⊥ c)", "relative_intensity": 35, "raman_active": false, "kinetic_energy": "F 42%, Co 39%, Sn 19%", "motion": "stretches Co–F"}, {"frequency_cm-1": 529, "symmetry": "Au (∥ c)", "relative_intensity": 59, "raman_active": false, "kinetic_energy": "F 84%, Sn 15%", "motion": "stretches Sn–F"}, {"frequency_cm-1": 537, "symmetry": "Eu (⊥ c)", "relative_intensity": 100, "raman_active": false, "kinetic_energy": "F 86%", "motion": "stretches Sn–F"}, {"frequency_cm-1": 587, "symmetry": "Ag", "relative_intensity": null, "raman_active": true, "kinetic_energy": "F 100%", "motion": "stretches Sn–F and Co–F"}], "all_absorbing_lines_cm-1": [141, 163, 189, 192, 295, 307, 529, 537], "their_relative_intensities": [6, 16, 21, 12, 3, 35, 59, 100]}, "structure": {"cell": {"a": 5.176, "c": 13.853}, "sites": [["Co", "3a", 0, 0, 0], ["Sn", "3b", 0, 0, 0.5], ["F", "18f", 0.0066, 0.373, 0.2489]], "relaxed_in": "r²SCAN+U (U = 2.3 eV on Co)", "starting_structure": "a calculated one from the Materials Project"}, "ground_state": {"method": "r²SCAN+U", "program": "dft", "energy_above_hull_meV_per_atom": 0, "magnetic_order": "antiferromagnetic"}, "notes_on_the_results": {"notes": ["Perturbation theory here doesn't take r²SCAN+U with spin, so the crystal was relaxed again in PBEsol+U, with a U of 3.32 eV on Co. These results are for that crystal, and the structure that is given is the one from which it began. The new cell is 2.5% larger, and its gap on the k-mesh is 2.77 eV.", "The Born charges, as means over directions and each element's atoms, are 2.37 for Co, 3.85 for Sn and −1.04 for F."]}, "run_times": {"this_property": ["PBEsol+U single point, 4 runs (16 atoms, spin-polarised): from 4 s to 13 s (both of those: 32 k-points, light settings) on 4 vCPUs, summing to 41 s.", "PBEsol+U single point (16 atoms, 196 k-points, spin-polarised): 7 s on 16 vCPUs (AMD EPYC).", "PBEsol+U search for the lowest filling of the orbitals, 2 runs (16 atoms, 16 k-points, spin-polarised, light settings): 6 to 44 s each on 4 vCPUs (Intel Xeon).", "PBEsol+U relaxation (16 atoms, 49 k-points, spin-polarised, 6 steps): 15 s on 16 vCPUs (AMD EPYC).", "PBEsol+U single point with band energies, 2 runs (16 atoms, 196 k-points, spin-polarised): 8 s (bands at 47 k-points) and 9 s (bands at 10 k-points) on 16 vCPUs (AMD EPYC).", "PBEsol+U DFPT Γ-point phonons, permittivity and Born charges with their ground state (16 atoms, 75 k-points, 144-point k-mesh for the field's response in a reduced basis, spin-polarised): 6.0 min on 16 vCPUs (AMD EPYC).", "Together these used 1.9 vCPU-hours."]}}